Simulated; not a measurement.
{"formula": "K3NaZr2O6", "space_group": "C2/m", "property": "orbital make-up of the electronic states", "method": {"name": "r²SCAN, with Löwdin's projections of the states", "program": "our DFT code", "known_error": "In our tests on 61 crystals, our DFT code and VASP agreed within 0.05 eV on a centre and 1 point on a share nine times in ten, but another choice of orbitals often changes a share by 10 to 60% of itself, and typically moves a centre by 0.1 eV, or by 0.3 for an early metal's d and 0.7 for a metal's p."}, "notes": ["Our DFT code projects the states on free atoms' orbitals, made orthogonal by Löwdin's method, and our own script averages over energy, so counts and shares are approximate.", "A shell's centre is the mean energy of the middle 80% of its filled states, over all its element's atoms, and its marks are the means around their 10% and 90% points. Its count includes its share of the bonds, so a formally empty shell has one too.", "What a shell has below the lowest energy that is counted, as in the 2s bands of N, O and F, is left out, so its count can be short.", "Energies are from the valence-band top, and states are counted down to −12 eV, or −17 for K 3p. A shell may have gaps between its marks, so its centre is a mean and needn't be a level. Weight in a distant band can pull a mark far out, and the centre too.", "The shares of the highest filled and the lowest empty state are means over any states that are degenerate with them. Those within 0.3 eV can differ, since a flatter band nearby can outweigh that state.", "The rest of the states lies in shells that aren't named, such as most elements' outer s, or in no orbital, as between the atoms. Most metals' empty p shells aren't projected on, so their neighbours' counts and shares take in part of that weight.", "The remaining notes are on the crystal's structure and ground state.", "The gap in r²SCAN is typically 20 to 30% too narrow, by our tests."], "structure": {"cell": {"a": 5.728, "b": 9.922, "c": 6.437, "beta": 107.2}, "sites": [["K", "2a", 0, 0, 0], ["K", "4g", 0, 0.3438, 0], ["Na", "2d", 0, 0.5, 0.5], ["Zr", "4h", 0, 0.1671, 0.5], ["O", "4i", 0.1884, 0, 0.6836], ["O", "8j", 0.2495, 0.1879, 0.3126]], "relaxed_in": "r²SCAN", "starting_structure": "a calculated one from the Open Quantum Materials Database"}, "values": {"filled_shells": {"K 3p": {"electrons_per_atom": 6.0, "centre_eV": -12.08, "lower_mark_eV": -12.7, "upper_mark_eV": -11.8}, "Zr 4d": {"electrons_per_atom": 1.8, "centre_eV": -2.25, "lower_mark_eV": -2.8, "upper_mark_eV": -1.1}, "O 2p": {"electrons_per_atom": 5.1, "centre_eV": -1.26, "lower_mark_eV": -2.6, "upper_mark_eV": -0.2}}, "shares_within_0.3_eV_of_the_valence_band_top_percent": {"O 2p": 96, "the rest": 4}, "shares_within_0.3_eV_of_the_conduction_band_bottom_percent": {"Zr 4d": 66, "O 2p": 14, "the rest": 21}, "shares_of_the_highest_filled_state_percent": {"O 2p": 97, "the rest": 2}, "shares_of_the_lowest_empty_state_percent": {"Zr 4d": 61, "O 2p": 13, "the rest": 26}}, "ground_state": {"method": "r²SCAN", "program": "our DFT code", "energy_above_hull_meV_per_atom": 0, "magnetic_order": "none"}, "notes_on_the_results": {"notes": ["The highest energy at which K 3p holds most of the states is −11.67 eV, and the next band begins 8.60 eV above that."]}, "run_times": {"this_property": ["Our DFT code, r²SCAN single point with density of states (12 atoms, 144 k-points, 1,296-point k-mesh for the density of states): 15 s on 16 vCPUs (AMD EPYC)."]}}